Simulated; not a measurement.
{"formula": "KPN2", "space_group": "I-42d", "property": "spin–orbit splittings at the band edges", "method": {"name": "r²SCAN with spin–orbit coupling", "program": "dft", "known_error": "In our tests on 11 semiconductors with no atom heavier than tellurium, r²SCAN's split-off energies were typically 5% under the measured ones (in Carrier and Wei, arXiv:cond-mat/0403409), while its gaps are usually too narrow, and its spin splittings have had only one test against measurement (Sakano et al., arXiv:1205.3005)."}, "notes": ["The bands, and so the gap, were made self-consistent with spin–orbit coupling, with no atom moved.", "The remaining notes are on the crystal's structure and ground state.", "The gap in r²SCAN is typically 20 to 30% too narrow, by our tests."], "structure": {"cell": {"a": 5.229, "c": 7.239}, "sites": [["K", "4a", 0, 0, 0], ["P", "4b", 0, 0, 0.5], ["N", "8d", 0.43, 0.25, 0.125]], "relaxed_in": "r²SCAN", "starting_structure": "a calculated one, made by putting other elements into a structure from the Materials Project or the Crystallography Open Database and relaxing it with the learned potential PET-OMat"}, "values": {"r²SCAN_gap_without_the_coupling_eV": 4.43, "r²SCAN_gap_with_the_coupling_eV": 4.42, "valence_top_at": "Γ", "conduction_bottom_at": "Γ", "valence_spin_splitting_meV": 0, "conduction_spin_splitting_meV": 0, "conduction_spin_splitting_coefficient_α_eV_Å": 0.06}, "ground_state": {"method": "r²SCAN", "program": "dft", "energy_above_hull_meV_per_atom": 0, "magnetic_order": "none"}, "notes_on_the_results": {"notes": ["Without the coupling, neither edge is a threefold level that lies clear of the other bands, so no split-off energy is given.", "Spins at the valence edge: the band's two branches lie within 1 meV of each other. At Γ the level is fourfold, or nearly, so no one linear coefficient describes it.", "Spins at the conduction edge: the band's two branches lie within 1 meV of each other. Near Γ they part by 2αk, with a linear coefficient α of 0.06 eV Å across [0 0 1] and next to nothing along it. The spins turn the opposite way to k as k goes round the point, in Dresselhaus's pattern. Their component along any one axis makes up at most 50% of their squared length, with each direction of k weighted by its splitting squared. Rashba's pattern makes up 0% of the spins' squared length, with the same weights."]}, "run_times": {"this_property": ["r²SCAN+SOC single point with band energies (8 atoms, 5×5×5 k-mesh, with a search for the band edges over many further k-points): 6 s on 16 vCPUs (Intel Xeon)."]}}